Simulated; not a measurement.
{"formula": "Ba2In(OH)7", "space_group": "C2/c", "property": "refractive index and optical absorption", "method": {"name": "r²SCAN by independent particles, moved to HSE06's gap, without excitons, local fields, phonons or spin–orbit coupling", "program": "dft", "known_error": "In our tests on 54 crystals with direct gaps over 1.2 eV, it missed the refractive index measured below the gap by 3% on average, while Abbe numbers were about a quarter too high, and absorption near the edge was often only half the measured."}, "notes": ["The remaining notes are on the crystal's structure and ground state.", "The gap in r²SCAN is typically 20 to 30% too narrow, by our tests."], "structure": {"cell": {"a": 11.824, "b": 6.407, "c": 10.553, "beta": 98.83}, "sites": [["Ba", "8f", 0.1216, 0.1927, 0.6341], ["In", "4c", 0.25, 0.25, 0], ["O", "4e", 0, 0.5, 0.25], ["O", "8f", 0.1021, 0.0634, 0.9013], ["O", "8f", 0.1697, 0.4572, 0.4578], ["O", "8f", 0.189, 0.2147, 0.1851], ["H", "4e", 0, 0.3498, 0.25], ["H", "8f", 0.1079, 0.4802, 0.3855], ["H", "8f", 0.1336, 0.0569, 0.3634], ["H", "8f", 0.1354, 0.3257, 0.1943]], "relaxed_in": "r²SCAN", "starting_structure": "a guess, made by putting other elements into another crystal's structure, and relaxing or resizing it with learned potentials"}, "values": {"refractive_index_at_long_wavelengths": 1.66, "electronic_permittivity": 2.76, "refractive_index_at_589_nm": 1.68, "birefringence_at_long_wavelengths": 0.007, "birefringence_at_589_nm": 0.008, "abbe_number": 53, "onset_of_direct_absorption_at_1_per_μm_eV": 5.65, "onset_above_band_gap_eV": 0.22, "onset_of_direct_absorption_at_10_per_μm_eV": 6.53, "direct_absorption_at_589_nm_per_μm": 0, "efficiency_of_an_ideal_solar_cell_0.5_μm_thick_by_direct_absorption_percent": 0.0}, "ground_state": {"method": "r²SCAN", "program": "dft", "energy_above_hull_meV_per_atom": 0, "magnetic_order": "none"}, "notes_on_the_results": {"notes": ["Every transition is moved up by 1.07 eV, which makes the least direct gap 5.45 eV, as in HSE06. That is also its band gap, to within 0.02 eV.", "The transition across r²SCAN's least direct gap, at Γ, is forbidden or nearly so: its Kane energy 2|p|²/m is under 0.01 eV. The first transition at that point whose mean Kane energy is 1 eV or more lies 0.16 eV higher.", "Some polarisation reaches 1 per μm at 5.61 eV, and at 5.97 eV all of them do, a spread of 0.36 eV. The first polarisation lies at 3° from c and the last along b, 90° apart.", "Up to 12 eV, the mean ε₂, smoothed by 0.1 eV, has a peak of 2.6 at 8.9 eV.", "The onsets share the error of HSE06's gap. In our tests on crystals other than halides to which it gave 4 to 6 eV, HSE06 missed 14 measured band gaps by 0.4 eV on average, nearly always too narrow, and 28 edges of absorption by as much, either way."]}, "run_times": {"this_property": ["HSE06 single point with band energies (34 atoms, 18 k-points, bands at 4 k-points): 34 s on 16 vCPUs (Intel Xeon).", "r²SCAN single point with independent-particle optics (34 atoms, 50 k-points, 193 bands, k·p interpolation between the k-points): 50 s on 16 vCPUs (Intel Xeon).", "r²SCAN single point with independent-particle optics (34 atoms, 50 k-points, 1 k-point for the optics, 75 empty bands): 18 s on 16 vCPUs (Intel Xeon).", "Together these used 27 vCPU-minutes."]}}